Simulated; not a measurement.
{"formula": "Zr3Fe8Ge", "space_group": "R3m", "property": "Bader charges", "method": {"name": "r²SCAN, with Bader's analysis of the density", "program": "our DFT code", "known_error": "In our tests on over 100 crystals, our DFT code's and VASP's mean charges of an element differed by 0.01 e in the median, and by about 0.3 e at most, in perchlorates, where our DFT code's match a calculation with all the electrons."}, "notes": ["Sites are numbered by element in the order of the structure's list, and are given only where an element's atoms differ by 0.05 e or more.", "A Bader charge is not an oxidation state: in a salt it's usually smaller, and in an alloy it also counts how the atoms share the space.", "Our own script averages the atoms' charges, and gives any maximum of the density on a bond between two like atoms of a non-metal or metalloid to those atoms.", "Electrons between the atoms, as in an electride, count as an atom's unless the density has a maximum there.", "The remaining notes are on the crystal's structure and ground state.", "r²SCAN puts the magnetic metals Cr, Fe and Co too low in energy beside many of their compounds, so one that has been made can seem unstable, most of all where that element is among its competing phases.", "r²SCAN can give a metal moments that are too large, or that the real one lacks, and can choose the wrong order."], "structure": {"cell": {"a": 4.965, "c": 24.267}, "sites": [["Zr", "3a", 0, 0, 0], ["Zr", "3a", 0, 0, 0.1279], ["Zr", "3a", 0, 0, 0.5075], ["Fe", "3a", 0, 0, 0.3151], ["Fe", "3a", 0, 0, 0.8154], ["Fe", "9b", 0.1668, 0.8332, 0.3982], ["Fe", "9b", 0.1674, 0.8326, 0.8989], ["Ge", "3a", 0, 0, 0.6305]], "relaxed_in": "r²SCAN", "starting_structure": "a calculated one from the Alexandria database"}, "values": {"mean_charges_e": {"Zr": 1.38, "Fe": -0.45, "Ge": -0.58}, "charges_of_unlike_sites_e": {"Zr1": 1.41, "Zr2": 1.36, "Zr3": 1.38, "Fe1": -0.26, "Fe2": -0.59, "Fe3": -0.49, "Fe4": -0.41}, "mean_basin_volumes_Å3": {"Zr": 14.1, "Fe": 14.0, "Ge": 18.7}}, "ground_state": {"method": "r²SCAN", "program": "our DFT code", "energy_above_hull_meV_per_atom": 115, "magnetic_order": "ferrimagnetic"}, "run_times": {"this_property": ["Our DFT code, r²SCAN single point with Bader charges (12 atoms, 512 k-points, spin-polarised): 66 s on 16 vCPUs (Intel Xeon)."]}}